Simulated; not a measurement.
{"formula": "CaPtAu2", "space_group": "P4/mmm", "property": "Mössbauer parameters", "of": {"nucleus": "197Au"}, "method": {"name": "r²SCAN", "program": "dft", "known_error": "Those of linear gold(I) were 11 to 38% too small, and those of square-planar gold(III) up to 1.9 mm/s off, most of all where the measured one is near zero."}, "notes": ["Spin–orbit coupling is left out, which can move the gradients at and beside Pt and Au. In our tests it moved some heavy elements' by next to nothing, and Bi's in Bi₂Se₃ by over half.", "Where the asymmetry is near 1, the signs and Vzz's axis say little."], "structure": {"cell": {"a": 4.202, "c": 4.14}, "sites": [["Ca", "1a", 0, 0, 0], ["Pt", "1c", 0.5, 0.5, 0], ["Au", "2e", 0, 0.5, 0.5]], "relaxed_in": "r²SCAN", "starting_structure": "a calculated one from the Alexandria database"}, "values": {"sites": {"Au": {"isomer_shift_mm_per_s": null, "quadrupole_splitting_mm_per_s": 2.04, "Vzz_1e21_V_per_m2": 17.1, "asymmetry": 0.88, "Vzz_axis": "at right angles to c"}}}, "ground_state": {"method": "r²SCAN", "program": "dft", "energy_above_hull_meV_per_atom": 99, "magnetic_order": "none"}, "notes_on_the_results": {"notes": ["The parameters are for atoms at rest. Velocities are for the γ ray of 77.3 keV. The splitting has the sign of eQVzz, for the ground level's tabulated quadrupole moment Q of +547 mb (Stone, IAEA, INDC(NDS)-0833, 2021).", "At Au the isomer shift comes out as +2.39 mm/s.", "By Löwdin's projections in the DFT code, Au's d orbitals hold 9.67 electrons, and dxy + dx²−y² − (dxz + dyz)/2 − dz² is −0.01, with z along the axis of Vzz. These counts move charge from anions to cations, so they compare only between sites with like neighbours, and to about 0.03 electron. A positive imbalance makes Vzz more positive, but uneven p orbitals, which aren't counted, often outweigh it.", "The isomer shift is against a source in Pt, from the density at the nucleus by a straight line that is fitted to the measured shifts of 12 sites. It misses those by nearly a fifth of their range, so the shift isn't given as a value."]}, "run_times": {"this_property": ["r²SCAN single point with electric field gradients (4 atoms, 13,718 k-points): 2.2 min on 4 vCPUs (Intel Xeon).", "r²SCAN single point with electric field gradients on a coarser k-mesh as a check (4 atoms, 5,200 k-points): 24 s on 4 vCPUs (Intel Xeon).", "r²SCAN single point (4 atoms, 2,662 k-points): 43 s on 4 vCPUs (Intel Xeon).", "Together these used 13 vCPU-minutes."]}}